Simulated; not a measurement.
{"formula": "Al4GeS7", "space_group": "Pmn2_1", "property": "band gap under pressure", "method": {"name": "r²SCAN, from cells of slightly less and more volume with the shape and atoms relaxed, at 0 K", "program": "dft", "known_error": "In our tests of r²SCAN on nine mostly stiff crystals without moments, the gap's dE/d ln V was on average 1.0 eV from the measured one and its dE/dP 7 meV per GPa, though a soft crystal's error per GPa can be many times that."}, "notes": ["The remaining notes are on the crystal's structure and ground state.", "The gap in r²SCAN is typically 20 to 30% too narrow, by our tests."], "caution": "Some of these results are doubtful; see the notes after them.", "structure": {"cell": {"a": 15.062, "b": 6.283, "c": 6.061}, "sites": [["Al", "4b", 0.1219, 0.1763, 0], ["Al", "4b", 0.2497, 0.3281, 0.4698], ["Ge", "2a", 0, 0.6766, 0.6667], ["S", "2a", 0, 0.324, 0.8476], ["S", "4b", 0.1165, 0.825, 0.9052], ["S", "4b", 0.1253, 0.1848, 0.3623], ["S", "4b", 0.2456, 0.3288, 0.8528]], "relaxed_in": "r²SCAN", "starting_structure": "a calculated one from the Alexandria database"}, "values": {"gap_slope_with_pressure_meV_per_GPa": null, "gap_slope_with_log_volume_eV": null, "least_direct_gap_slope_with_log_volume_eV": -0.42, "hydrostatic_bulk_modulus_GPa": 25.8}, "ground_state": {"method": "r²SCAN", "program": "dft", "energy_above_hull_meV_per_atom": 56, "band_gap_eV": 3.03, "magnetic_order": "none"}, "notes_on_the_results": {"notes": ["With 2% less and more volume (steps of 0.02 in ln V), and the shape and atoms relaxed, the pressure changes by +0.54 and −0.49 GPa, which is a bulk modulus of 25.8 GPa. Each 1% of volume changes a by 0.33%, b by 0.29% and c by 0.37%.", "The r²SCAN gap changes by −8 meV when squeezed and by 0 meV when stretched. Those make no single slope. The squeezed side alone gives a dE/d ln V of 0.42 eV and the stretched side −0.02, and neither counts as a result.", "The least direct gap changes by +7 meV when squeezed and by −10 meV when stretched, so its dE/d ln V is −0.42 eV and its dE/dP is 16.4 meV per GPa.", "A slope of under 1 eV in the volume is within the method's error, so even its sign is unsure."]}, "run_times": {"this_property": ["r²SCAN relaxation in a fixed cell, 6 runs (24 atoms, 72 k-points): from 26 s (3 steps) to 46 s (6 steps) on 16 vCPUs (AMD EPYC), summing to 3.5 min.", "r²SCAN single point with band energies, 3 runs (24 atoms, 18 k-points): from 12 s (bands at 28 k-points) to 14 s (bands at 27 k-points) on 16 vCPUs (AMD EPYC), summing to 39 s.", "Together these used 67 vCPU-minutes."]}}